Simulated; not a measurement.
{"material": "amorphous Ta₉₅Hf₅ oxide", "nominal_atomic_percent": {"Hf": 1.44, "O": 71.22, "Ta": 27.34}, "how_its_cells_were_made": "The learned potential PET-MAD-S 1.6 cooled 6 melts of about 100 atoms (starting temperature 4100 to 4400 K) at 91 to 97 K/ps, with its pressure corrected to DFT's, to 45% of their starting temperature, and then to 300 K in a few ps. VASP, in r²SCAN+rVV10 without spin, then relaxed each glass's atoms and volume at 0 K. Springs kept the hot anions from pairing. So fast a quench leaves more disorder than a real glass has, and the composition may really crystallise or unmix.", "cell": "Number 1 of 6. One cell's values scatter about the glass's.", "atoms_in_the_cell": {"Hf": 1, "O": 72, "Ta": 28}, "structure": {"method": "A learned potential's quench, last relaxed in r²SCAN+rVV10 by our DFT code.", "cubic_cell_side_angstrom": 11.148, "positions_angstrom": {"Hf": [[3.01, 4.49, 2.77]], "O": [[8.35, 7.2, 0.37], [5.23, 0.27, 10.69], [2.54, 2.2, 9.45], [5.72, 10.98, 8.09], [7.48, 5.41, 4.22], [6.07, 7.43, 2.15], [8.18, 9.47, 8.66], [2.84, 8.45, 8.66], [8.92, 6.73, 6.03], [3.91, 6.52, 2.69], [6.06, 1.11, 2.5], [10.29, 8.74, 7.03], [5.67, 9.64, 1.69], [0.04, 1.62, 8.23], [1.92, 4.66, 1.09], [4.44, 9.26, 6.37], [7.43, 1.96, 7.6], [5.25, 8.91, 9.45], [0.61, 2.69, 4.08], [2.34, 10.63, 10.56], [11.02, 7.13, 4.45], [0.5, 1.04, 11.05], [4.65, 8.92, 3.96], [2.64, 5.97, 9.94], [8.04, 10.36, 2.62], [9.42, 7.87, 2.56], [4.17, 4.04, 10.75], [5.39, 2.42, 8.76], [0.9, 7.78, 10.29], [1.73, 5.36, 3.92], [3.07, 10.87, 4.61], [9.8, 4.96, 3.34], [2.14, 8.51, 3.3], [7.5, 9.53, 0.1], [2.65, 4.76, 6.41], [8.92, 1.93, 3.65], [6.51, 1.86, 5.1], [9.43, 0.13, 6.61], [2.99, 7.1, 5.55], [10.81, 9.79, 4.27], [0.49, 10.19, 8.53], [4.57, 4.73, 4.37], [1.56, 9.29, 6.3], [7.13, 5.19, 1.74], [4.96, 4.35, 2.0], [10.62, 5.33, 10.64], [3.19, 2.66, 3.51], [7.74, 0.77, 9.96], [4.6, 6.45, 7.9], [3.5, 1.57, 0.91], [6.22, 2.67, 0.0], [5.47, 4.1, 6.69], [0.95, 6.8, 7.35], [6.92, 8.37, 6.85], [0.88, 0.75, 5.79], [6.9, 10.49, 4.95], [0.73, 7.0, 1.63], [9.35, 2.93, 6.04], [5.57, 6.81, 5.1], [9.15, 2.9, 9.09], [2.87, 0.09, 8.08], [1.53, 0.73, 2.81], [7.6, 8.07, 4.04], [7.68, 4.49, 10.32], [0.3, 9.71, 1.52], [10.93, 4.67, 5.71], [9.98, 7.39, 9.04], [5.54, 6.22, 10.57], [7.8, 6.46, 8.64], [3.82, 1.84, 6.03], [3.67, 7.92, 0.31], [3.32, 10.22, 1.79]], "Ta": [[10.13, 3.4, 4.34], [4.15, 8.29, 2.05], [2.92, 8.99, 5.02], [1.13, 6.02, 0.06], [6.21, 8.74, 5.19], [6.01, 4.62, 0.35], [5.48, 2.26, 6.66], [4.15, 2.29, 10.32], [0.19, 8.31, 2.87], [7.36, 2.53, 9.5], [1.33, 0.65, 9.31], [4.1, 7.09, 9.64], [11.02, 10.32, 6.02], [1.22, 5.8, 5.67], [5.87, 5.69, 3.24], [4.1, 9.91, 8.11], [2.23, 1.41, 4.49], [9.46, 1.83, 7.47], [4.34, 5.64, 6.15], [8.89, 6.11, 10.19], [6.83, 10.25, 9.6], [4.82, 0.22, 1.36], [1.49, 11.09, 1.1], [7.61, 8.72, 1.78], [7.42, 0.77, 3.77], [9.02, 6.58, 4.18], [0.7, 8.25, 8.51], [8.63, 7.83, 7.6]]}}, "density": {"method": "The volume that VASP's r²SCAN+rVV10 gave after the learned potential's quench.", "known_error": "It was 4% from the measured density (root mean square) in 45 oxide glasses and dense films.", "g_per_cm3": 7.67}, "thermal_conductivity": {"method": "Calculated by the harmonic theory of Allen and Feldman, in r²SCAN+rVV10 without spin, by our plane-wave PAW DFT code. That relaxed the cell's atoms again at its volume, to 0.003 eV/Å, and found its force constants by perturbation theory, at 500 eV and Γ. They were interpolated to 4×4×4 wavevectors, with the long-ranged forces of the Born charges. A mode's diffusivity sums its couplings to the others by the heat flux, and we gave that sum's delta function a Gaussian's standard deviation of 1.1 meV, which is four spacings of the lower half of the modes. The modes have Bose–Einstein statistics, and the structure is frozen at every temperature. Anharmonicity, the long free paths of sound waves, any electrons' heat and a film's interfaces are left out.", "known_error": "It usually reads low, and it failed its check on films. For about 55 bulk oxide glasses at room temperature, it gave a median 0.8 of the measured value, and 0.65 to 1.1 for eight in ten. About a quarter of those were measured as diffusivities, which we multiplied by our own heat capacities. For 19 oxide and nitride films the median was 0.8 too, but that range was 0.5 to 1.6, and it predicted the changes between one laboratory's films no better than assuming none. In–Zn and In–Ga–Zn oxides read 0.45 to 0.75, and no oxide of Hf or Zr could be checked. Other temperatures are nearly unchecked, and the cold values can be much lower still, as Si₃N₄'s was at 100 K.", "at_300_k_w_per_m_k": 0.652, "along_x_y_and_z_at_300_k_w_per_m_k": [0.633, 0.649, 0.675], "by_temperature_w_per_m_k": {"100 K": 0.332, "150 K": 0.45, "200 K": 0.538, "250 K": 0.603, "300 K": 0.652, "400 K": 0.717, "500 K": 0.755, "600 K": 0.779}}, "dielectric_response": {"method": "Perturbation theory in r²SCAN+rVV10 by our DFT code, on a shifted 2×2×2 mesh, with the ions' part from the harmonic modes at Γ. One soft mode can dominate that part in a cell.", "known_error": "These weren't themselves checked against measurements. In 356 oxide cells both constants were a median 2% above those of a method in VASP, whose static constant erred by about 25% against measured oxides. That one was 1.6 to 1.8 times too high for five of nine films with much La or Zr, and only 0.4 to 0.6 of the four highest measured constants, those of Nb₂O₅, SrTa₂O₆, LaLuO₃ and a bismuth borate.", "electronic_dielectric_constant": 4.37, "static_dielectric_constant": 21.3, "mean_born_charges_e": {"Hf": 5.75, "O": -2.51, "Ta": 6.25}}, "run_times": ["r²SCAN+rVV10 relaxation, perturbation theory with a field and Allen–Feldman sums in our DFT code (101 atoms): 584 s on 16 vCPUs (AMD EPYC)."]}